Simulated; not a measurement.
{"formula": "LaY2Bi3", "space_group": "P-3m1", "property": "Bader charges", "method": {"name": "r²SCAN+rVV10, with Bader's analysis of the density", "program": "our DFT code", "known_error": "In our tests on over 100 crystals, our DFT code's and VASP's mean charges of an element differed by 0.01 e in the median, and by about 0.3 e at most, in perchlorates, where our DFT code's match a calculation with all the electrons."}, "notes": ["Sites are numbered by element in the order of the structure's list, and are given only where an element's atoms differ by 0.05 e or more.", "A Bader charge is not an oxidation state: in a salt it's usually smaller, and in an alloy it also counts how the atoms share the space.", "Our own script averages the atoms' charges, and gives any maximum of the density on a bond between two like atoms of a non-metal or metalloid to those atoms.", "Electrons between the atoms, as in an electride, count as an atom's unless the density has a maximum there.", "The values leave out spin–orbit coupling."], "values": {"mean_charges_e": {"La": 1.54, "Y": 1.71, "Bi": -1.65}, "charges_of_unlike_sites_e": {"Bi1": -1.71, "Bi2": -1.62}, "mean_basin_volumes_Å3": {"La": 24.6, "Y": 17.7, "Bi": 45.6}}, "structure": {"cell": {"a": 4.53, "c": 11.085}, "sites": [["La", "1a", 0, 0, 0], ["Y", "2d", "1/3", "2/3", 0.339], ["Bi", "1b", 0, 0, 0.5], ["Bi", "2d", "1/3", "2/3", 0.822]], "relaxed_in": "r²SCAN+rVV10", "starting_structure": "a calculated one from the Open Quantum Materials Database"}, "ground_state": {"method": "r²SCAN+rVV10", "program": "our DFT code", "energy_above_hull_meV_per_atom": 6, "magnetic_order": "none"}, "notes_on_the_results": {"notes": ["The remaining notes are on the crystal's structure and ground state.", "Spin–orbit coupling takes the ground state's density of states at the Fermi level from 0.11 to 0.16 per eV per atom."]}, "run_times": {"this_property": ["Our DFT code, r²SCAN+rVV10 single point with Bader charges (6 atoms, 605 k-points): 21 s on 4 vCPUs (AMD EPYC)."]}}